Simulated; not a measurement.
{"formula": "NbRuCuSn", "space_group": "F-43m", "property": "band gap", "method": {"name": "HSE06, without phonons or spin–orbit coupling, but for the values that name the coupling", "program": "dft", "known_error": "In our tests on 13 compounds of Ru, Rh or Os without moments, to which it gave under 2.3 eV, HSE06's gap was always wider than the measured one, by 0.35 eV on average."}, "notes": ["The change that spin–orbit coupling makes to the gap is from HSE06 made self-consistent with it."], "values": {"band_gap_eV": 0.61, "gap_type": "indirect", "valence_top_at": "L", "conduction_bottom_at": "X", "least_direct_gap_eV": 1.4, "least_direct_gap_at": "L", "band_gap_with_spin_orbit_eV": 0.6, "least_direct_gap_with_spin_orbit_eV": 1.4}, "structure": {"cell": {"a": 6.324}, "sites": [["Nb", "4a", 0, 0, 0], ["Ru", "4c", 0.25, 0.25, 0.25], ["Cu", "4d", 0.75, 0.75, 0.75], ["Sn", "4b", 0.5, 0.5, 0.5]], "relaxed_in": "r²SCAN", "starting_structure": "a calculated one from the Open Quantum Materials Database"}, "ground_state": {"method": "r²SCAN", "program": "dft", "energy_above_hull_meV_per_atom": 105, "band_gap_eV": 0.2, "band_gap_with_spin_orbit_eV": 0.2, "magnetic_order": "none"}, "run_times": {"this_property": ["HSE06 single point with band energies (4 atoms, 6×6×6 k-mesh, bands at 3 k-points): 15 s on 16 vCPUs (AMD EPYC).", "HSE06 single point (4 atoms, 4×4×4 k-mesh): 5 s on 16 vCPUs (AMD EPYC).", "HSE06+SOC single point (4 atoms, 4×4×4 k-mesh): 14 s on 16 vCPUs (AMD EPYC).", "Together these used 9.1 vCPU-minutes."]}}